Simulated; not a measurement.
{"material": "amorphous Si₀.₇P₀.₃O₂.₁₅ on 4H-SiC", "family": "amorphous insulators on GaN and silicon carbide", "design": {"channel": "4H-SiC", "host": "Si", "guest": "P", "share": 0.3, "nitrogen": 0}, "what": "one cell of amorphous Si₀.₇P₀.₃O₂.₁₅", "formula": "O73P10Si24", "method": "Quenched from the melt with the learned potential PET-MAD, which also gave the vibrations, and relaxed with its cell in r²SCAN (our DFT code). The gap with vibrations is from one snapshot, so its difference from the gap at rest is noisy. A gap is at Γ. It passes over one filled level for every 20 anions, and up to as many empty ones that are spread over fewer than ten atoms. The optical permittivity is from r²SCAN in VASP.", "check_against_measurements": {"summary": "Barriers for holes were compared with 18 photoemission values from three groups, mostly of simple oxides on GaN. A change of insulator within one group's values was 0.63 eV off, against 1.03 eV for predicting no change, but among the metal oxides alone it was hardly better than predicting no change. Barriers for electrons failed the same check (1.6 eV off, no better than no change), and oxynitrides, the interface's own dipole and the other properties are unchecked.", "properties": {"barrier for holes": {"bar": "missed, with an error in a change of 0.63 eV, where 0.5 was allowed and predicting no change gives 1.03", "least_change_taken_as_resolved": "0.65 eV"}}, "failed": {"barrier for electrons": "an error in a change of 1.63 eV, against a bar of 0.50 and 1.60 for predicting no change"}}, "known_limit": "Against 12 measured cases on GaN and SiC, ten of this method's conduction edges were within about 0.8 eV, as often high as low. MgO's was about 3 eV too low, and that of an oxide of Al and Ti 1.5 eV too high. So a change in the barrier for electrons between insulators was no better than predicting none.", "caveats": ["By our own rule, a cell is partly crystallised if its cations' strongest Bragg peak is over half a perfect crystal's. Glassy ones have 0.15 to 0.4 of it, and some lie between.", "The hybrid's gaps of these glasses can miss those of real films by about 2 eV either way. Silica's is 9.9 eV against a measured 8.9 (Afanas'ev and Stesmans, 2000), and MgO's barriers on GaN are 2.3 eV for holes and 0.1 for electrons, against a measured 1.2 and 2.8 (Supardan and colleagues, 2019)."], "quench_ps": 13.8, "partly_crystallised": false, "density_g_cm3": 2.278, "optical_permittivity_zz": 2.18, "gap_ev": {"r2scan": 5.211, "hse06": 6.339, "dielectric_dependent_pbe0": 9.302, "dielectric_dependent_pbe0_with_vibrations": 8.804}, "cations": {"P": {"anions_around": 4.0, "median_bond_angstrom": 1.567}, "Si": {"anions_around": 4.083, "median_bond_angstrom": 1.623}}, "largest_force_left_ev_angstrom": 0.031, "structure_from_learned_potential": {"lattice_angstrom": [[11.626, 0.0, 0.0], [0.0, 11.626, 0.0], [0.0, 0.0, 11.626]], "sites_fractional": [["O", 0.3936, 0.9426, 0.1674], ["O", 0.3219, 0.0678, 0.9286], ["O", 0.6706, 0.8113, 0.6633], ["O", 0.5437, 0.6275, 0.6536], ["P", 0.4432, 0.6797, 0.7566], ["P", 0.9015, 0.2202, 0.6631], ["P", 0.4177, 0.1605, 0.8949], ["Si", 0.9344, 0.422, 0.535], ["Si", 0.8122, 0.5959, 0.9313], ["Si", 0.4903, 0.5309, 0.5498], ["O", 0.0152, 0.2051, 0.217], ["O", 0.0818, 0.805, 0.8526], ["O", 0.5344, 0.7489, 0.0574], ["O", 0.2808, 0.8523, 0.48], ["O", 0.8524, 0.6261, 0.0628], ["O", 0.8952, 0.7781, 0.5262], ["O", 0.1245, 0.0817, 0.3252], ["Si", 0.1584, 0.186, 0.2299], ["O", 0.9025, 0.0974, 0.3844], ["O", 0.9814, 0.7951, 0.1397], ["O", 0.6938, 0.3248, 0.3495], ["O", 0.44, 0.6728, 0.2621], ["O", 0.4296, 0.4178, 0.6003], ["Si", 0.9644, 0.1221, 0.8856], ["O", 0.6906, 0.0959, 0.0328], ["O", 0.0876, 0.083, 0.9351], ["O", 0.9821, 0.15, 0.7467], ["O", 0.4292, 0.5466, 0.0775], ["O", 0.7111, 0.8774, 0.4492], ["O", 0.0105, 0.5841, 0.2187], ["O", 0.0696, 0.8155, 0.4213], ["O", 0.8515, 0.8482, 0.3058], ["Si", 0.5023, 0.4303, 0.11], ["Si", 0.7989, 0.7645, 0.4218], ["Si", 0.4712, 0.068, 0.6667], ["O", 0.7542, 0.6075, 0.7114], ["O", 0.8689, 0.0217, 0.9121], ["O", 0.203, 0.9274, 0.0545], ["O", 0.3113, 0.7495, 0.0984], ["Si", 0.6784, 0.3738, 0.4766], ["O", 0.2091, 0.8649, 0.2537], ["Si", 0.3776, 0.8536, 0.5771], ["O", 0.9816, 0.2958, 0.5786], ["O", 0.8138, 0.1524, 0.6057], ["O", 0.0375, 0.9255, 0.6108], ["O", 0.3276, 0.4789, 0.3258], ["O", 0.9094, 0.6684, 0.8562], ["Si", 0.6077, 0.7653, 0.9407], ["P", 0.0196, 0.8195, 0.5485], ["O", 0.419, 0.2902, 0.4117], ["O", 0.7968, 0.4158, 0.5334], ["Si", 0.2015, 0.8035, 0.3783], ["P", 0.2897, 0.8763, 0.1443], ["O", 0.393, 0.5807, 0.8122], ["O", 0.9745, 0.4658, 0.409], ["Si", 0.7111, 0.3796, 0.2224], ["Si", 0.3546, 0.6095, 0.353], ["O", 0.3649, 0.7509, 0.676], ["Si", 0.631, 0.2328, 0.0143], ["O", 0.3733, 0.9703, 0.649], ["O", 0.5967, 0.4893, 0.4734], ["Si", 0.9097, 0.5358, 0.3056], ["Si", 0.4331, 0.6779, 0.1219], ["O", 0.8321, 0.449, 0.2309], ["O", 0.5012, 0.1626, 0.9975], ["O", 0.0681, 0.6385, 0.9974], ["Si", 0.4642, 0.2924, 0.5439], ["P", 0.8982, 0.8847, 0.1916], ["O", 0.5566, 0.3628, 0.0058], ["O", 0.4175, 0.1813, 0.6086], ["P", 0.0419, 0.6886, 0.872], ["O", 0.4231, 0.3394, 0.1842], ["O", 0.8222, 0.4593, 0.9148], ["O", 0.5905, 0.0197, 0.6079], ["Si", 0.9798, 0.6567, 0.1059], ["P", 0.095, 0.5827, 0.6511], ["O", 0.7081, 0.2778, 0.1298], ["P", 0.6882, 0.6813, 0.6356], ["Si", 0.2052, 0.0593, 0.0026], ["Si", 0.7564, 0.9874, 0.9894], ["O", 0.501, 0.8392, 0.5158], ["O", 0.7024, 0.2611, 0.8941], ["O", 0.4909, 0.0888, 0.8024], ["O", 0.855, 0.3226, 0.7411], ["Si", 0.8223, 0.3246, 0.878], ["O", 0.9743, 0.9941, 0.2025], ["O", 0.706, 0.6751, 0.5065], ["Si", 0.3537, 0.3459, 0.3028], ["O", 0.9228, 0.2458, 0.9388], ["O", 0.9777, 0.5213, 0.6267], ["O", 0.4115, 0.6182, 0.4794], ["O", 0.0975, 0.594, 0.7882], ["P", 0.9909, 0.0965, 0.2973], ["O", 0.6074, 0.471, 0.1962], ["O", 0.1963, 0.5279, 0.6035], ["O", 0.8041, 0.9116, 0.1053], ["O", 0.0798, 0.7119, 0.6103], ["O", 0.3674, 0.2664, 0.8508], ["O", 0.8358, 0.6455, 0.3501], ["O", 0.5161, 0.7652, 0.8281], ["Si", 0.6229, 0.8964, 0.5535], ["O", 0.6865, 0.6528, 0.9229], ["O", 0.6035, 0.2833, 0.5501], ["O", 0.2295, 0.2845, 0.2895], ["O", 0.2311, 0.6713, 0.3568], ["O", 0.2136, 0.1466, 0.1114], ["O", 0.6777, 0.8843, 0.9327]]}, "structure_after_r2scan": {"lattice_angstrom": [[11.823, -0.024, 0.01], [-0.024, 11.358, 0.107], [0.01, 0.107, 11.679]], "sites_fractional": [["O", 0.3963, 0.9489, 0.1598], ["O", 0.3191, 0.0774, 0.9292], ["O", 0.67, 0.8064, 0.6619], ["O", 0.548, 0.6187, 0.6516], ["P", 0.4495, 0.6663, 0.7576], ["P", 0.9012, 0.221, 0.6681], ["P", 0.4221, 0.162, 0.8929], ["Si", 0.9297, 0.4252, 0.536], ["Si", 0.8117, 0.6008, 0.935], ["Si", 0.4944, 0.5272, 0.5453], ["O", 0.0206, 0.2232, 0.2146], ["O", 0.076, 0.8169, 0.8482], ["O", 0.5328, 0.7515, 0.0541], ["O", 0.2804, 0.8423, 0.4847], ["O", 0.8503, 0.6369, 0.0644], ["O", 0.8974, 0.785, 0.5202], ["O", 0.1126, 0.0791, 0.3179], ["Si", 0.1582, 0.1884, 0.2299], ["O", 0.8974, 0.1179, 0.3765], ["O", 0.9802, 0.8052, 0.1455], ["O", 0.6966, 0.3181, 0.3527], ["O", 0.4449, 0.6752, 0.2613], ["O", 0.4299, 0.4124, 0.5933], ["Si", 0.9652, 0.1197, 0.889], ["O", 0.6905, 0.0934, 0.0298], ["O", 0.0881, 0.0836, 0.9371], ["O", 0.9812, 0.1482, 0.7506], ["O", 0.4296, 0.5449, 0.0807], ["O", 0.7052, 0.8749, 0.4482], ["O", 0.0055, 0.5855, 0.2172], ["O", 0.0742, 0.8048, 0.4153], ["O", 0.8518, 0.8617, 0.3094], ["Si", 0.5029, 0.4267, 0.1122], ["Si", 0.7989, 0.7678, 0.4215], ["Si", 0.4693, 0.0593, 0.6703], ["O", 0.7526, 0.6012, 0.7192], ["O", 0.8715, 0.0166, 0.9167], ["O", 0.2044, 0.9291, 0.0573], ["O", 0.3137, 0.7499, 0.1002], ["Si", 0.6796, 0.3684, 0.4781], ["O", 0.2207, 0.8683, 0.2577], ["Si", 0.3779, 0.8424, 0.5793], ["O", 0.9794, 0.2979, 0.5823], ["O", 0.8136, 0.1522, 0.6134], ["O", 0.0409, 0.942, 0.5842], ["O", 0.3414, 0.4723, 0.3264], ["O", 0.9032, 0.6808, 0.8585], ["Si", 0.6066, 0.7629, 0.9384], ["P", 0.0206, 0.8267, 0.538], ["O", 0.4283, 0.2773, 0.409], ["O", 0.7941, 0.4147, 0.5359], ["Si", 0.2062, 0.7977, 0.3784], ["P", 0.2938, 0.8793, 0.1444], ["O", 0.406, 0.5635, 0.8169], ["O", 0.9672, 0.4681, 0.4086], ["Si", 0.7088, 0.3759, 0.2253], ["Si", 0.3616, 0.6068, 0.3514], ["O", 0.3682, 0.7345, 0.6772], ["Si", 0.632, 0.233, 0.0142], ["O", 0.374, 0.9582, 0.6545], ["O", 0.5987, 0.4863, 0.4693], ["Si", 0.9041, 0.5377, 0.3034], ["Si", 0.4346, 0.679, 0.1221], ["O", 0.8265, 0.4502, 0.2303], ["O", 0.5038, 0.161, 0.9951], ["O", 0.0612, 0.6491, 0.9973], ["Si", 0.4671, 0.2845, 0.5421], ["P", 0.8923, 0.8935, 0.1916], ["O", 0.5596, 0.3653, 0.0069], ["O", 0.4163, 0.1738, 0.6094], ["P", 0.0342, 0.6987, 0.8715], ["O", 0.4243, 0.3294, 0.1819], ["O", 0.83, 0.4621, 0.9216], ["O", 0.5874, 0.0156, 0.6105], ["Si", 0.9762, 0.6652, 0.107], ["P", 0.0864, 0.5901, 0.6537], ["O", 0.7053, 0.2739, 0.1324], ["P", 0.6915, 0.6743, 0.6379], ["Si", 0.2051, 0.064, 0.0033], ["Si", 0.7559, 0.9838, 0.9878], ["O", 0.4996, 0.8336, 0.5173], ["O", 0.7044, 0.2662, 0.8959], ["O", 0.4881, 0.0793, 0.8053], ["O", 0.8579, 0.3254, 0.7455], ["Si", 0.8251, 0.3263, 0.8814], ["O", 0.9559, 0.0142, 0.1912], ["O", 0.7169, 0.6674, 0.5113], ["Si", 0.3612, 0.3359, 0.3029], ["O", 0.9222, 0.2438, 0.9424], ["O", 0.9713, 0.5292, 0.6239], ["O", 0.4162, 0.6182, 0.4773], ["O", 0.0847, 0.5988, 0.7907], ["P", 0.984, 0.1107, 0.2899], ["O", 0.6036, 0.4662, 0.2012], ["O", 0.1873, 0.5351, 0.609], ["O", 0.7969, 0.9046, 0.105], ["O", 0.0725, 0.724, 0.6168], ["O", 0.3831, 0.2726, 0.8424], ["O", 0.832, 0.6511, 0.3441], ["O", 0.5187, 0.7583, 0.825], ["Si", 0.6195, 0.8924, 0.553], ["O", 0.6842, 0.648, 0.9274], ["O", 0.6039, 0.277, 0.5526], ["O", 0.2365, 0.2768, 0.2958], ["O", 0.2377, 0.6643, 0.3525], ["O", 0.2114, 0.1523, 0.1108], ["O", 0.6784, 0.883, 0.9265]]}, "run_times": ["r²SCAN and HSE06 on the channel's crystal in our DFT code (8 atoms): 8 s on 16 vCPUs (Intel Xeon).", "melt, quench and vibrations of the glass with PET-MAD, 6 runs (107 atoms): 1,689 to 2,292 s each on 4 vCPUs (AMD EPYC).", "r²SCAN relaxation of the glass in our DFT code, 6 runs (107 atoms): 137 to 376 s each on 16 vCPUs (AMD EPYC).", "levels of the glass in our DFT code, once with HSE06 and twice with dielectric-dependent PBE0, 6 runs (107 atoms): 205 to 397 s each on 16 vCPUs (AMD EPYC, Intel Xeon).", "melt and quench of the insulator on the channel with PET-MAD, 10 runs (284 atoms): 713 to 10,045 s each on 16 vCPUs (AMD EPYC, Intel Xeon).", "r²SCAN relaxation of the stack in our DFT code, 10 runs (380 atoms): 140 to 341 s each on 16 vCPUs (AMD EPYC, Intel Xeon)."]}